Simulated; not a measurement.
{"formula": "C12H16CaK2N12O16", "space_group": "C2/m", "property": "point defect", "of": {"defect": "H vacancy", "site": ["H", "8j", 0.1776, 0.306, 0.1687]}, "method": {"name": "HSE06 supercell at one k-point, with the atoms held where r²SCAN+rVV10 left them after a search in PBEsol, and corrected for its size", "program": "VASP 6.6.1, with our DFT code for the band gap and the permittivities, and pydefect 0.10.1 for the correction"}, "notes": ["Only the nearest neighbours are listed, so longer bonds may be left out.", "The remaining notes are on the crystal's structure and ground state.", "The gap in r²SCAN+rVV10 is typically 20 to 30% too narrow, by our tests."], "caution": "Some of these results are doubtful; see the notes after them.", "structure": {"cell": {"a": 10.487, "b": 16.267, "c": 6.841, "beta": 97.97}, "sites": [["K", "4i", 0.3602, 0, 0.2213], ["Ca", "2a", 0, 0, 0], ["C", "4g", 0, 0.3208, 0], ["C", "4h", 0, 0.3141, 0.5], ["C", "8j", 0.1024, 0.1832, 0.5909], ["C", "8j", 0.1032, 0.1901, 0.0906], ["O", "4g", 0, 0.3962, 0], ["O", "4h", 0, 0.3894, 0.5], ["O", "4i", 0.1058, 0, 0.3318], ["O", "4i", 0.1923, 0, 0.8579], ["O", "8j", 0.1997, 0.1476, 0.676], ["O", "8j", 0.1999, 0.1538, 0.1748], ["N", "4g", 0, 0.1489, 0], ["N", "4h", 0, 0.1414, 0.5], ["N", "8j", 0.1009, 0.2681, 0.59], ["N", "8j", 0.1005, 0.2751, 0.0911], ["H", "8j", 0.0753, 0.0482, 0.398], ["H", "8j", 0.1787, 0.2986, 0.6681], ["H", "8j", 0.1776, 0.306, 0.1687], ["H", "8j", 0.2018, 0.0487, 0.7766]], "relaxed_in": "r²SCAN+rVV10", "starting_structure": "a measured one from the Crystallography Open Database"}, "values": {"host_band_gap_eV": 6.2, "stable_charges": [1, 0, -1], "transition_levels": [{"charges": "+1/0", "above_valence_band_eV": 1.36, "below_conduction_band_eV": 4.84}, {"charges": "0/-1", "above_valence_band_eV": 1.83, "below_conduction_band_eV": 4.37}]}, "ground_state": {"method": "r²SCAN+rVV10", "program": "our DFT code", "energy_above_hull_meV_per_atom": 6, "magnetic_order": "none"}, "notes_on_the_results": {"notes": ["Charges from +1 to −1 were calculated, in a supercell of 118 atoms whose images lie 10.5 Å apart. There, at one mean-value k-point, away from Γ, VASP relaxed about 14 defect structures with PBEsol, and then, with r²SCAN+rVV10, the best at each charge that the defect held. A relaxation stops, often at its first step in the second functional, once it is predicted to gain under 4 meV more in the first or 8 meV in the second, and that gain is counted. One that runs out of steps may have up to 50 meV left. The size correction (after Kumagai and Oba) uses a static permittivity of 4.0 to 9.0 by axis. Of three sites it is on the one that is lowest at a charge of −1, by 0.38 and 0.63 eV in PBEsol. Its other charges were started only there, and on another site its levels may differ. Of the four sites that H has, only three were calculated.", "VASP then ran HSE06 on three of the defect's structures and on the perfect cell, with the atoms held. Those are the states that were stable in r²SCAN or might become so, and the hybrid hasn't tested any other charge. The valence-band top is the perfect cell's highest level, moved by r²SCAN's step from its k-point to the true top, and the gap of 6.2 eV is HSE06's by our DFT code.", "As the Fermi level rises through the gap, the defect's charge goes from +1 to 0, then −1. (+1/0) lies 1.36 eV above the valence-band top and 4.84 eV below the conduction-band bottom. (0/−1) lies 1.83 eV above the valence-band top and 4.37 eV below the conduction-band bottom.", "Counting from the valence-band top, the study from r²SCAN+rVV10's energies, in the same gap, has (+1/0) at 1.11 eV; (0/−1) at 1.94 eV.", "At a charge of −1, its nearest N (at first 1.03 Å away) moves by under 0.05 Å on average. At a charge of 0, with one unpaired electron and 62% of the atoms' spin on one N, its nearest N (at first 1.03 Å away) moves by under 0.05 Å on average. At a charge of +1, one O atom nearby moves 1.0 Å towards the site, and then has 1 C at 1.37 Å and 1 N at 1.44 Å, while 3 other O atoms move 0.5 to 0.9 Å.", "At a charge of +1, HSE06 leaves a force of 0.8 eV/Å, net of any in the perfect cell, on an atom, so that state might gain up to some tenths of an eV by relaxing.", "HSE06 often makes so wide a gap too narrow, by a few tenths of an eV or, in the widest, by over 2 eV, so levels may lie further from one edge or both than is given, and one just inside the true gap may be missed.", "At positive charges the search also started with the atom that has lost its H bonded to a neighbouring one. The sites were compared without such starts, which only the reported one had. Where that left a charge with several likely forms, r²SCAN+rVV10 relaxed each, and chose among them. A lower form that none of the starts leads to isn't ruled out."], "on_the_method": {"known_error": "This sort of defect wasn't checked systematically, but donors' levels deeper than 0.1 eV were 0.3 eV from measured ones on average, and anion vacancies' 0.5 eV."}}, "run_times": {"this_property": ["Our DFT code, r²SCAN single point, 2 runs (59 atoms): 14 s (24 k-points) and 21 s (80 k-points) on 16 vCPUs (AMD EPYC).", "Our DFT code, r²SCAN single point with band energies, 3 runs (59 atoms): from 17 s (24 k-points, bands at 32 k-points) to 23 s (36 k-points, bands at 4 k-points) on 16 vCPUs, summing to 62 s.", "Our DFT code, HSE06 single point with band energies (59 atoms, 12 k-points, bands at 3 k-points): 5.1 min on 16 vCPUs (Intel Xeon).", "Our DFT code, r²SCAN DFPT Γ-point phonons, permittivity and Born charges with their ground state (59 atoms, 24 k-points, further k-points of its own for the field's response): 4.2 min on 16 vCPUs (Intel Xeon).", "pydefect, finite-size charge corrections, 14 runs: 2 to 6 s each on 4 vCPUs (AMD EPYC), summing to 48 s.", "Its runs, timed or not, include those on the perfect crystal, and the semilocal search for the defect's structures."]}}